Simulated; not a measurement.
{"material": "Al₀.₅Ga₀.₅As₀.₈₇₅Sb₀.₁₂₅/Ge₀.₉₃₇₅Sn₀.₀₆₂₅ on Ge(110)", "family": "junctions between semiconductors of different families", "design": {"substrate": "Ge", "face": "110", "first": "Al0.5Ga0.5As0.875Sb0.125", "second": "Ge0.9375Sn0.0625"}, "junction": "Al₀.₅Ga₀.₅As₀.₈₇₅Sb₀.₁₂₅/Ge₀.₉₃₇₅Sn₀.₀₆₂₅ on Ge(110)", "substrate": "Ge", "face": "110", "method": "VASP. Each layer is strained to the substrate's lattice and relaxed in r²SCAN+rVV10. Its band edges are HSE06's, plus the shift that spin–orbit coupling gives the valence edge in r²SCAN. A superlattice of the two, relaxed in r²SCAN, lines them up. An alloy's conduction edge is the centre of its lowest unfolded valley. Its valence edge comes from the centre of its cell's three top levels, split again by the standard three-band formula, with its parents' calculated splitting under this strain and the cell's own strength of spin–orbit coupling.", "check_against_measurements": {"summary": "Against 14 measured junctions between families, the barrier for holes missed by 0.38 eV on average and by up to 0.75. Ten have germanium or its tin alloy as one side, six of them from one laboratory, and all ten steps came out too large in size. Only two join a III–V to a II–VI, and both came out about 0.2 eV too small. The other two, with silicon and copper chloride, came out 0.6 eV too small, and silicon-rich layers were left out of these rules after that was seen. Ten were measured on (001), where the offset depends on the interface's make-up, and all were calculated on (110). Barriers for electrons missed by 0.34 on average, their changes were no better than predicting none, and the gaps weren't scored.", "properties": {"barrier for holes": {"bar": "missed, with values 0.38 eV off on average against a bar of 0.34, though its error in a change is 0.17 where predicting no change has 0.49", "least_change_taken_as_resolved": "0.65 eV"}}, "failed": {"barrier for electrons": "an error in a change of 0.34 eV, against a bar of 0.17 and 0.33 for predicting no change"}}, "limits": "The atoms are at rest and the interfaces abrupt. Each layer is taken as coherent and uniform, whether or not it could be grown so. This method's gaps are mostly too small, by up to about 0.3 eV in cubic III–V compounds, 0.5 in cubic II–VI ones and 0.9 in ZnO, so it can close a narrow gap that is really open. Real interfaces between families mix and dope each other, which is left out. Against the centre of the top levels in cells of 256 atoms, in r²SCAN without spin–orbit coupling, an alloy's valence edge was mostly within 0.04 eV, but up to 0.12 too low in alloys of very unlike anions, whose highest, partly localised level lay up to 0.18 above it. The small cell also mixes the valleys, so the conduction edge can lie 0.3 eV above the cell's lowest level, and is then uncertain by about 0.1.", "definition": "A barrier is the step in energy that a carrier meets in passing from the first layer into the second, as the mean of the superlattice's two interfaces. For electrons it is the second layer's conduction edge less the first's, and for holes the first layer's valence edge less the second's.", "barriers_eV": {"HSE06": {"electrons": -0.304, "holes": -0.83}, "HSE06 with spin–orbit coupling": {"electrons": -0.304, "holes": -0.822}}, "alignment_as_calculated": "of type I, with both carriers in the second layer, though its smaller barrier is near enough to zero for the method's error to change the type", "first_layer": {"material": "Al0.5Ga0.5As0.875Sb0.125", "cell": "one special quasirandom structure of 32 atoms", "unstrained_a_by_Vegards_law_A": 5.718, "mean_strain_in_plane_percent": -1.19, "strain_along_growth_axis_percent": 0.79, "mean_tensile_stress_in_plane_GPa": -1.9, "mean_bond_lengths_A": {"Al–As": 2.447, "Al–Sb": 2.588, "Ga–As": 2.448, "Ga–Sb": 2.572}, "band_gap_eV": {"HSE06": 1.719, "HSE06 with spin–orbit coupling": 1.608}, "HSE06_valleys_above_conduction_edge_eV": {"X": [0.12, 0.1, 0.0], "Δ": [0.17, 0.16, 0.06], "Γ": [0.12], "L": [0.38, 0.37, 0.18, 0.22]}, "splitting_of_top_two_valence_bands_from_its_parents_under_this_strain_eV": 0.09, "small_cells_own_highest_level_above_the_valence_edge_eV": 0.005, "structure_before_relaxing": {"cell_A": [[7.99, 0.0, 0.0], [0.0, 11.3, 0.0], [0.0, 0.0, 8.145]], "symbols": ["Al", "As", "Al", "As", "Ga", "As", "Al", "As", "Al", "As", "Ga", "Sb", "Al", "As", "Al", "As", "Ga", "As", "Ga", "As", "Ga", "Sb", "Al", "As", "Al", "As", "Ga", "As", "Ga", "As", "Ga", "As"], "positions_A": [[0.0, 0.0, 1.018], [0.0, 1.412, 3.054], [1.998, 2.825, 3.054], [1.998, 4.238, 1.018], [0.0, 0.0, 5.09], [0.0, 1.412, 7.127], [1.998, 2.825, 7.127], [1.998, 4.238, 5.09], [0.0, 5.65, 1.018], [0.0, 7.062, 3.054], [1.998, 8.475, 3.054], [1.998, 9.888, 1.018], [0.0, 5.65, 5.09], [0.0, 7.062, 7.127], [1.998, 8.475, 7.127], [1.998, 9.888, 5.09], [3.995, 0.0, 1.018], [3.995, 1.412, 3.054], [5.993, 2.825, 3.054], [5.993, 4.238, 1.018], [3.995, 0.0, 5.09], [3.995, 1.412, 7.127], [5.993, 2.825, 7.127], [5.993, 4.238, 5.09], [3.995, 5.65, 1.018], [3.995, 7.062, 3.054], [5.993, 8.475, 3.054], [5.993, 9.888, 1.018], [3.995, 5.65, 5.09], [3.995, 7.062, 7.127], [5.993, 8.475, 7.127], [5.993, 9.888, 5.09]]}, "structure_after_relaxing": {"cell_A": [[7.99, 0.0, 0.0], [0.0, 11.3, 0.0], [0.0, 0.0, 8.151]], "symbols": ["Al", "As", "Al", "As", "Ga", "As", "Al", "As", "Al", "As", "Ga", "Sb", "Al", "As", "Al", "As", "Ga", "As", "Ga", "As", "Ga", "Sb", "Al", "As", "Al", "As", "Ga", "As", "Ga", "As", "Ga", "As"], "positions_A": [[-0.097, 0.096, 1.022], [-0.013, 1.434, 3.073], [1.995, 2.839, 3.059], [1.983, 4.257, 1.039], [-0.009, 0.002, 5.081], [-0.016, 1.425, 7.109], [1.9, 2.92, 7.132], [1.984, 4.257, 5.076], [-0.002, 5.68, 1.036], [-0.016, 7.026, 3.071], [1.986, 8.389, 3.14], [1.984, 9.855, 1.031], [-0.013, 5.665, 5.078], [-0.02, 7.026, 7.118], [1.999, 8.397, 7.029], [1.981, 9.856, 5.075], [4.092, 0.003, 1.115], [4.008, 1.43, 3.078], [5.994, 2.851, 3.079], [6.007, 4.257, 1.044], [3.999, -0.07, 5.008], [4.008, 1.422, 7.118], [6.088, 2.94, 7.121], [6.011, 4.257, 5.077], [3.997, 5.656, 1.021], [4.009, 7.027, 3.072], [6.005, 8.455, 3.062], [6.019, 9.848, 1.037], [4.014, 5.637, 5.092], [4.013, 7.025, 7.116], [5.99, 8.482, 7.125], [6.006, 9.852, 5.075]]}}, "second_layer": {"material": "Ge0.9375Sn0.0625", "cell": "one special quasirandom structure of 32 atoms", "unstrained_a_by_Vegards_law_A": 5.705, "mean_strain_in_plane_percent": -0.96, "strain_along_growth_axis_percent": 0.59, "mean_tensile_stress_in_plane_GPa": -1.8, "mean_bond_lengths_A": {"Ge–Ge": 2.445, "Ge–Sn": 2.568}, "band_gap_eV": {"HSE06": 0.585, "HSE06 with spin–orbit coupling": 0.482}, "HSE06_valleys_above_conduction_edge_eV": {"L": [0.16, 0.18, 0.0, 0.01], "Γ": [0.06], "Δ": [0.37, 0.37, 0.25], "X": [0.48, 0.53, 0.34]}, "splitting_of_top_two_valence_bands_from_its_parents_under_this_strain_eV": 0.075, "small_cells_own_highest_level_above_the_valence_edge_eV": 0.0, "structure_before_relaxing": {"cell_A": [[7.99, 0.0, 0.0], [0.0, 11.3, 0.0], [0.0, 0.0, 8.115]], "symbols": ["Ge", "Ge", "Ge", "Ge", "Ge", "Ge", "Ge", "Ge", "Ge", "Ge", "Ge", "Ge", "Ge", "Sn", "Ge", "Ge", "Ge", "Ge", "Ge", "Ge", "Ge", "Ge", "Ge", "Ge", "Ge", "Ge", "Ge", "Ge", "Ge", "Ge", "Ge", "Sn"], "positions_A": [[0.0, 0.0, 1.014], [0.0, 1.412, 3.043], [1.998, 2.825, 3.043], [1.998, 4.238, 1.014], [0.0, 0.0, 5.072], [0.0, 1.412, 7.101], [1.998, 2.825, 7.101], [1.998, 4.238, 5.072], [0.0, 5.65, 1.014], [0.0, 7.062, 3.043], [1.998, 8.475, 3.043], [1.998, 9.888, 1.014], [0.0, 5.65, 5.072], [0.0, 7.062, 7.101], [1.998, 8.475, 7.101], [1.998, 9.888, 5.072], [3.995, 0.0, 1.014], [3.995, 1.412, 3.043], [5.993, 2.825, 3.043], [5.993, 4.238, 1.014], [3.995, 0.0, 5.072], [3.995, 1.412, 7.101], [5.993, 2.825, 7.101], [5.993, 4.238, 5.072], [3.995, 5.65, 1.014], [3.995, 7.062, 3.043], [5.993, 8.475, 3.043], [5.993, 9.888, 1.014], [3.995, 5.65, 5.072], [3.995, 7.062, 7.101], [5.993, 8.475, 7.101], [5.993, 9.888, 5.072]]}, "structure_after_relaxing": {"cell_A": [[7.99, 0.0, 0.0], [0.0, 11.3, 0.0], [0.0, 0.0, 8.116]], "symbols": ["Ge", "Ge", "Ge", "Ge", "Ge", "Ge", "Ge", "Ge", "Ge", "Ge", "Ge", "Ge", "Ge", "Sn", "Ge", "Ge", "Ge", "Ge", "Ge", "Ge", "Ge", "Ge", "Ge", "Ge", "Ge", "Ge", "Ge", "Ge", "Ge", "Ge", "Ge", "Sn"], "positions_A": [[0.003, 0.005, 1.016], [0.017, 1.429, 3.03], [2.015, 2.831, 3.028], [2.011, 4.206, 1.03], [0.086, 0.081, 5.074], [0.017, 1.43, 7.116], [1.997, 2.853, 7.116], [2.012, 4.211, 5.055], [0.013, 5.556, 1.098], [0.019, 7.027, 3.023], [2.002, 8.481, 3.04], [2.014, 9.906, 1.027], [-0.002, 5.581, 4.983], [0.014, 7.033, 7.113], [2.08, 8.563, 7.098], [2.018, 9.915, 5.055], [3.994, 0.028, 1.034], [3.98, 1.429, 3.031], [5.977, 2.808, 3.043], [5.975, 4.207, 1.03], [3.916, 0.106, 5.06], [3.98, 1.433, 7.118], [5.994, 2.831, 7.1], [5.976, 4.209, 5.055], [3.975, 5.634, 1.015], [3.981, 7.033, 3.026], [5.995, 8.399, 2.957], [5.977, 9.901, 1.037], [3.994, 5.658, 5.071], [3.972, 7.04, 7.118], [5.901, 8.482, 7.197], [5.981, 9.896, 5.058]]}}, "superlattice_before_relaxing": {"cell_A": [[7.99, 0.0, 0.0], [0.0, 11.3, 0.0], [0.0, 0.0, 32.533]], "symbols": ["Al", "As", "Al", "As", "Ga", "As", "Al", "As", "Al", "As", "Ga", "Sb", "Al", "As", "Al", "As", "Ga", "As", "Ga", "As", "Ga", "Sb", "Al", "As", "Al", "As", "Ga", "As", "Ga", "As", "Ga", "As", "Al", "As", "Al", "As", "Ga", "As", "Al", "As", "Al", "As", "Ga", "Sb", "Al", "As", "Al", "As", "Ga", "As", "Ga", "As", "Ga", "Sb", "Al", "As", "Al", "As", "Ga", "As", "Ga", "As", "Ga", "As", "Ge", "Ge", "Ge", "Ge", "Ge", "Ge", "Ge", "Ge", "Ge", "Ge", "Ge", "Ge", "Ge", "Sn", "Ge", "Ge", "Ge", "Ge", "Ge", "Ge", "Ge", "Ge", "Ge", "Ge", "Ge", "Ge", "Ge", "Ge", "Ge", "Ge", "Ge", "Sn", "Ge", "Ge", "Ge", "Ge", "Ge", "Ge", "Ge", "Ge", "Ge", "Ge", "Ge", "Ge", "Ge", "Sn", "Ge", "Ge", "Ge", "Ge", "Ge", "Ge", "Ge", "Ge", "Ge", "Ge", "Ge", "Ge", "Ge", "Ge", "Ge", "Ge", "Ge", "Sn"], "positions_A": [[7.893, 0.096, 1.022], [7.977, 1.434, 3.073], [1.995, 2.839, 3.059], [1.983, 4.257, 1.039], [7.982, 0.002, 5.081], [7.975, 1.425, 7.109], [1.9, 2.92, 7.132], [1.984, 4.257, 5.076], [7.988, 5.68, 1.036], [7.974, 7.026, 3.071], [1.986, 8.389, 3.14], [1.984, 9.855, 1.031], [7.977, 5.665, 5.078], [7.97, 7.026, 7.118], [1.999, 8.397, 7.029], [1.981, 9.856, 5.075], [4.092, 0.003, 1.115], [4.008, 1.43, 3.078], [5.994, 2.851, 3.079], [6.007, 4.257, 1.044], [3.999, 11.23, 5.008], [4.008, 1.422, 7.118], [6.088, 2.94, 7.121], [6.011, 4.257, 5.077], [3.997, 5.656, 1.021], [4.009, 7.027, 3.072], [6.005, 8.455, 3.062], [6.019, 9.848, 1.037], [4.014, 5.637, 5.092], [4.013, 7.025, 7.116], [5.99, 8.482, 7.125], [6.006, 9.852, 5.075], [7.893, 0.096, 9.172], [7.977, 1.434, 11.224], [1.995, 2.839, 11.21], [1.983, 4.257, 9.19], [7.982, 0.002, 13.232], [7.975, 1.425, 15.259], [1.9, 2.92, 15.282], [1.984, 4.257, 13.227], [7.988, 5.68, 9.187], [7.974, 7.026, 11.221], [1.986, 8.389, 11.291], [1.984, 9.855, 9.181], [7.977, 5.665, 13.228], [7.97, 7.026, 15.269], [1.999, 8.397, 15.179], [1.981, 9.856, 13.225], [4.092, 0.003, 9.266], [4.008, 1.43, 11.228], [5.994, 2.851, 11.23], [6.007, 4.257, 9.194], [3.999, 11.23, 13.159], [4.008, 1.422, 15.269], [6.088, 2.94, 15.271], [6.011, 4.257, 13.228], [3.997, 5.656, 9.171], [4.009, 7.027, 11.223], [6.005, 8.455, 11.212], [6.019, 9.848, 9.187], [4.014, 5.637, 13.243], [4.013, 7.025, 15.267], [5.99, 8.482, 15.275], [6.006, 9.852, 13.226], [0.003, 0.005, 17.317], [0.017, 1.429, 19.331], [2.015, 2.831, 19.329], [2.011, 4.206, 17.331], [0.086, 0.081, 21.375], [0.017, 1.43, 23.417], [1.997, 2.853, 23.418], [2.012, 4.211, 21.356], [0.013, 5.556, 17.399], [0.019, 7.027, 19.324], [2.002, 8.481, 19.341], [2.014, 9.906, 17.328], [7.989, 5.581, 21.284], [0.014, 7.033, 23.414], [2.08, 8.563, 23.399], [2.018, 9.915, 21.356], [3.994, 0.028, 17.335], [3.98, 1.429, 19.332], [5.977, 2.808, 19.344], [5.975, 4.207, 17.331], [3.916, 0.106, 21.361], [3.98, 1.433, 23.419], [5.994, 2.831, 23.401], [5.976, 4.209, 21.356], [3.975, 5.634, 17.316], [3.981, 7.033, 19.327], [5.995, 8.399, 19.258], [5.977, 9.901, 17.338], [3.994, 5.658, 21.372], [3.972, 7.04, 23.419], [5.901, 8.482, 23.498], [5.981, 9.896, 21.36], [0.003, 0.005, 25.433], [0.017, 1.429, 27.447], [2.015, 2.831, 27.445], [2.011, 4.206, 25.447], [0.086, 0.081, 29.491], [0.017, 1.43, 31.533], [1.997, 2.853, 31.533], [2.012, 4.211, 29.472], [0.013, 5.556, 25.515], [0.019, 7.027, 27.44], [2.002, 8.481, 27.457], [2.014, 9.906, 25.444], [7.989, 5.581, 29.4], [0.014, 7.033, 31.53], [2.08, 8.563, 31.515], [2.018, 9.915, 29.472], [3.994, 0.028, 25.451], [3.98, 1.429, 27.448], [5.977, 2.808, 27.46], [5.975, 4.207, 25.447], [3.916, 0.106, 29.477], [3.98, 1.433, 31.535], [5.994, 2.831, 31.517], [5.976, 4.209, 29.472], [3.975, 5.634, 25.432], [3.981, 7.033, 27.443], [5.995, 8.399, 27.374], [5.977, 9.901, 25.454], [3.994, 5.658, 29.488], [3.972, 7.04, 31.535], [5.901, 8.482, 31.614], [5.981, 9.896, 29.475]]}, "superlattice_after_relaxing": {"cell_A": [[7.99, 0.0, 0.0], [0.0, 11.3, 0.0], [0.0, 0.0, 32.533]], "symbols": ["Al", "As", "Al", "As", "Ga", "As", "Al", "As", "Al", "As", "Ga", "Sb", "Al", "As", "Al", "As", "Ga", "As", "Ga", "As", "Ga", "Sb", "Al", "As", "Al", "As", "Ga", "As", "Ga", "As", "Ga", "As", "Al", "As", "Al", "As", "Ga", "As", "Al", "As", "Al", "As", "Ga", "Sb", "Al", "As", "Al", "As", "Ga", "As", "Ga", "As", "Ga", "Sb", "Al", "As", "Al", "As", "Ga", "As", "Ga", "As", "Ga", "As", "Ge", "Ge", "Ge", "Ge", "Ge", "Ge", "Ge", "Ge", "Ge", "Ge", "Ge", "Ge", "Ge", "Sn", "Ge", "Ge", "Ge", "Ge", "Ge", "Ge", "Ge", "Ge", "Ge", "Ge", "Ge", "Ge", "Ge", "Ge", "Ge", "Ge", "Ge", "Sn", "Ge", "Ge", "Ge", "Ge", "Ge", "Ge", "Ge", "Ge", "Ge", "Ge", "Ge", "Ge", "Ge", "Sn", "Ge", "Ge", "Ge", "Ge", "Ge", "Ge", "Ge", "Ge", "Ge", "Ge", "Ge", "Ge", "Ge", "Ge", "Ge", "Ge", "Ge", "Sn"], "positions_A": [[7.88, 0.061, 1.025], [7.973, 1.332, 3.119], [2.004, 2.708, 3.12], [2.025, 4.127, 1.118], [7.981, -0.091, 5.118], [7.971, 1.343, 7.132], [1.896, 2.834, 7.138], [1.976, 4.181, 5.093], [8.003, 5.493, 1.167], [7.969, 6.952, 3.119], [1.993, 8.312, 3.11], [2.015, 9.868, 1.024], [7.977, 5.598, 5.127], [7.971, 6.943, 7.164], [1.997, 8.312, 7.046], [1.975, 9.756, 5.074], [4.084, 0.102, 0.992], [4.006, 1.32, 3.102], [5.979, 2.738, 3.105], [5.968, 4.144, 1.063], [3.998, 11.12, 5.022], [4.003, 1.334, 7.122], [6.083, 2.855, 7.124], [6.013, 4.182, 5.083], [3.981, 5.596, 1.051], [4.009, 6.942, 3.109], [5.99, 8.385, 3.094], [5.963, 9.861, 1.117], [4.009, 5.557, 5.126], [4.008, 6.94, 7.147], [5.988, 8.389, 7.15], [6.009, 9.758, 5.113], [7.893, 0.016, 9.193], [7.974, 1.36, 11.238], [1.994, 2.755, 11.197], [1.981, 4.17, 9.188], [7.984, -0.098, 13.226], [7.991, 1.32, 15.256], [1.892, 2.848, 15.251], [1.984, 4.171, 13.199], [7.988, 5.587, 9.213], [7.97, 6.936, 11.242], [1.985, 8.296, 11.316], [1.983, 9.772, 9.204], [7.981, 5.577, 13.249], [7.984, 7.022, 15.244], [1.995, 8.438, 15.307], [1.985, 9.768, 13.25], [4.092, -0.078, 9.28], [4.008, 1.355, 11.241], [5.992, 2.78, 11.238], [6.003, 4.171, 9.197], [4.0, 11.139, 13.161], [3.997, 1.338, 15.281], [6.101, 2.851, 15.3], [6.008, 4.166, 13.25], [3.993, 5.566, 9.191], [4.011, 6.937, 11.239], [6.003, 8.368, 11.197], [6.019, 9.77, 9.19], [4.006, 5.56, 13.27], [4.001, 7.022, 15.258], [5.993, 8.468, 15.271], [6.005, 9.767, 13.186], [0.01, 0.016, 17.365], [0.021, 1.537, 19.311], [2.01, 2.954, 19.277], [1.974, 4.286, 17.234], [0.086, 0.175, 21.351], [0.016, 1.521, 23.398], [1.998, 2.944, 23.413], [2.021, 4.285, 21.34], [0.015, 5.717, 17.331], [0.025, 7.127, 19.305], [1.995, 8.568, 19.379], [1.982, 9.865, 17.318], [7.988, 5.639, 21.235], [0.014, 7.116, 23.363], [2.081, 8.65, 23.382], [2.027, 10.02, 21.361], [3.99, -0.073, 17.466], [3.979, 1.528, 19.311], [5.985, 2.918, 19.315], [6.021, 4.297, 17.289], [3.916, 0.224, 21.357], [3.983, 1.53, 23.419], [5.996, 2.923, 23.401], [5.971, 4.281, 21.348], [3.986, 5.664, 17.32], [3.976, 7.119, 19.302], [6.001, 8.473, 19.241], [6.011, 9.881, 17.26], [3.998, 5.739, 21.346], [3.975, 7.13, 23.392], [5.903, 8.576, 23.481], [5.973, 9.994, 21.334], [0.005, 0.095, 25.41], [0.02, 1.513, 27.428], [2.015, 2.922, 27.452], [2.011, 4.301, 25.446], [0.087, 0.184, 29.483], [-0.003, 1.495, 31.548], [1.996, 2.897, 31.506], [2.015, 4.326, 29.476], [0.015, 5.659, 25.487], [0.022, 7.129, 27.416], [2.002, 8.583, 27.422], [2.014, 9.994, 25.416], [7.984, 5.691, 29.377], [0.01, 7.007, 31.592], [2.078, 8.508, 31.344], [2.018, 10.013, 29.428], [3.993, 0.113, 25.433], [3.979, 1.512, 27.428], [5.979, 2.887, 27.443], [5.979, 4.304, 25.439], [3.92, 0.203, 29.464], [4.003, 1.505, 31.531], [5.998, 2.906, 31.435], [5.98, 4.324, 29.426], [3.978, 5.73, 25.412], [3.98, 7.134, 27.419], [5.996, 8.5, 27.385], [5.98, 9.99, 25.449], [4.008, 5.762, 29.459], [3.981, 7.034, 31.561], [5.908, 8.498, 31.619], [5.986, 9.987, 29.512]]}, "run_times": ["r²SCAN+rVV10 relaxation of a strained layer in VASP, 2 runs (32 atoms): 1,268 to 1,454 s each on 16 vCPUs (AMD EPYC).", "r²SCAN and HSE06 levels of a strained layer in VASP, 2 runs (32 atoms): 1,120 to 3,406 s each on 16 vCPUs (AMD EPYC, Intel Xeon).", "r²SCAN levels of a strained layer, without and with spin–orbit coupling, in VASP, 2 runs (32 atoms): 400 to 785 s each on 16 vCPUs (AMD EPYC).", "r²SCAN relaxation of the superlattice in VASP (128 atoms): 1,906 s on 60 vCPUs (AMD EPYC)."]}